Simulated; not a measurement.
{"material": "ScNiGa₂ on 3C-SiC(001)", "family": "contacts to silicon carbide", "design": {"semiconductor": "3C-SiC", "face": "(001)", "contact": "ScNiGa2"}, "name": "ScNiGa₂ on 3C-SiC(001)", "semiconductor": "3C-SiC", "semiconductor_face": "(001)", "contact": "ScNiGa2", "contact_structure": "relaxed from COD 1522446", "contact_space_group": "Cmcm", "spin": "none, so any magnetic order is left out", "terminating_element": null, "segregated_element": null, "method": "Periodic cells of alternating semiconductor and contact, each with two interfaces and its own orientation of the contact, which takes the strain. The learned potential PET-MAD chose each cell's endings and arrangement. Our DFT code then relaxed all but the semiconductor's middle in r²SCAN (PAW, 480 eV). A barrier joins r²SCAN's Fermi level to the bulk's HSE06 band edges through the electrostatic potential in that middle, with spin–orbit coupling in the valence edge. It and the interface energy are means of the cell's two interfaces. The interface energy is against the bulk semiconductor and the strained contact, whose strain energy is the learned potential's, at the chemical potentials given, which are in the middle of any range that is left free, and against the pure element for any added atoms. That with no reservoir has each cell at the potentials that favour it least, of those that the two crystals allow. A relaxation has settled once its forces are under 0.12 eV/Å and the next step promises under 0.03 eV, or once they are under 0.35 eV/Å and two steps have gained under 0.03 eV.", "check_against_measurements": {"summary": "This method failed its comparison with measurements on such contacts. Against 8 published barriers of cleanly laid or reacted contacts on bare 6H-SiC, it was 0.39 eV off (root mean square), and 0.18 eV too high on average. Seven more, on oxygen-covered 3C-SiC, were 0.71 eV too low. Over all 15, the difference between two contacts was 0.51 eV off, which is worse than the 0.41 eV of predicting none, and had the right sign in only 12 of 23 pairs that differ by 0.2 eV or more. Most compounds, and interface energies, are unchecked. The calculated gaps are 0.11 to 0.14 eV under the measured ones in Hara's thesis (Kyoto University). So these values are this method's, and aren't known to be a real contact's.", "properties": {}}, "notes": ["with one cell, the barrier is that of the arrangement found, and another search could give a different one", "every interface is clean and at 0 K; the search lets the outer 3 to 4 Å of each crystal mix, which for a reactive metal can take up most or all of the contact, as that may be only 11 Å thick", "the search is short and can miss the lowest arrangement, and the barriers have no image lowering or band bending", "the k-mesh is shifted to leave out the zone's centre, so states at a band's very edge aren't sampled; a negative barrier means that the Fermi level lies in the band, and its size is rough", "VASP supplied the band edges' small steps from the k-mesh to the true extrema, and the spin–orbit shift"], "caution": "Some of these results are doubtful; see the notes after them.", "electron_barrier_eV": 0.42, "hole_barrier_eV": 1.8, "hse06_band_gap_eV": 2.22, "interface_energy_J_per_m2": 1.85, "interface_energy_with_no_reservoir_J_per_m2": 2.74, "values_are": "means over the cells", "cells_without_a_result": 0, "barrier_standard_error_eV": 0.41, "barrier_standard_error_is": "from the difference between a cell's two interfaces", "chemical_potentials_against_the_elements_eV": {"Si": -0.36, "C": -0.36, "Sc": -0.93, "Ni": -0.93, "Ga": -0.46}, "cells": [{"contact_face": "(010)", "contact_strains_percent": [2.3, -4.0], "area_angstrom2": 75.8, "formula": "C80Ga36Ni14Sc19Si88", "electron_barrier_eV": 0.42, "hole_barrier_eV": 1.8, "interface_energy_J_per_m2": 1.85, "rough_electron_barriers_at_the_semiconductors_upper_and_lower_faces_from_the_field_in_its_middle_eV": [0.01, 0.84], "k_mesh": [4, 2, 1], "largest_force_eV_per_angstrom": 0.053, "relaxation_settled": true, "thickest_mixed_layer_angstrom": 0.0, "contact_atoms": 69, "contact_atoms_over_3.6_angstrom_from_the_semiconductors": 49, "structure_from_the_learned_potential": {"lattice_angstrom": [[6.157, 0.0, 0.0], [0.0, 12.314, 0.0], [0.004, -2.065, 38.149]], "species": ["Ga", "Ga", "Ga", "Ga", "Ga", "Ga", "Sc", "Sc", "Sc", "Sc", "Sc", "Sc", "Ga", "Ga", "Ga", "Ga", "Ga", "Ga", "Ni", "Ni", "Si", "Si", "Si", "Si", "Si", "Si", "Si", "Si", "C", "C", "C", "C", "C", "C", "C", "C", "Si", "Si", "Si", "Si", "Si", "Si", "Si", "Si", "C", "C", "C", "C", "C", "C", "C", "C", "Si", "Si", "Si", "Si", "Si", "Si", "Si", "Si", "C", "C", "C", "C", "C", "C", "C", "C", "Si", "Si", "Si", "Si", "Si", "Si", "Si", "Si", "C", "C", "C", "C", "C", "C", "C", "C", "Si", "Si", "Si", "Si", "Si", "Si", "Si", "Si", "C", "C", "C", "C", "C", "C", "C", "C", "Si", "Si", "Si", "Si", "Si", "Si", "Si", "Si", "C", "C", "C", "C", "C", "C", "C", "C", "Si", "Si", "Si", "Si", "Si", "Si", "Si", "Si", "C", "C", "C", "C", "C", "C", "C", "C", "Si", "Si", "Si", "Si", "Si", "Si", "Si", "Si", "C", "C", "C", "C", "C", "C", "C", "C", "Si", "Si", "Si", "Si", "Si", "Si", "Si", "Si", "C", "C", "C", "C", "C", "C", "C", "C", "Si", "Si", "Si", "Si", "Si", "Si", "Si", "Si", "C", "C", "C", "C", "C", "C", "C", "C", "Si", "Si", "Si", "Si", "Si", "Si", "Si", "Si", "Sc", "Ga", "Ga", "Ga", "Ga", "Ga", "Ga", "Sc", "Sc", "Sc", "Sc", "Sc", "Sc", "Ga", "Ga", "Ga", "Ga", "Ga", "Ga", "Ni", "Ni", "Ni", "Ni", "Ni", "Ni", "Ga", "Ga", "Ga", "Ga", "Ga", "Ga", "Sc", "Sc", "Sc", "Sc", "Sc", "Sc", "Ga", "Ga", "Ga", "Ga", "Ga", "Ga", "Ni", "Ni", "Ni", "Ni", "Ni", "Ni"], "cartesian_positions_angstrom": [[1.841, 3.088, -15.129], [4.319, 3.09, -15.128], [4.31, 11.277, -15.072], [1.848, 11.276, -15.071], [1.846, 7.223, -15.042], [4.31, 7.222, -15.04], [0.001, 0.988, -14.585], [0.002, 5.188, -14.569], [6.158, 9.252, -14.496], [3.078, 1.113, -12.983], [3.076, 5.071, -12.97], [3.079, 9.255, -12.933], [1.23, 3.092, -12.62], [4.921, 3.092, -12.615], [4.96, 11.316, -12.555], [1.194, 11.315, -12.559], [1.191, 7.195, -12.55], [4.959, 7.188, -12.546], [-0.0, 1.136, -11.984], [0.0, 5.047, -11.974], [4.479, 4.65, -10.393], [4.482, 1.516, -10.396], [1.675, 1.516, -10.396], [1.682, 4.65, -10.393], [1.898, 10.77, -10.28], [4.256, 10.768, -10.28], [1.899, 7.711, -10.275], [4.254, 7.71, -10.274], [4.593, 3.083, -9.302], [1.563, 3.083, -9.302], [1.56, 6.162, -9.245], [4.595, 12.317, -9.249], [1.56, 12.317, -9.248], [4.596, 6.162, -9.244], [4.618, 9.24, -9.244], [1.537, 9.241, -9.245], [6.157, 3.082, -8.233], [6.156, 6.167, -8.202], [6.156, 12.311, -8.205], [6.156, 9.24, -8.191], [3.079, 3.082, -8.179], [3.078, 0.016, -8.132], [3.078, 6.15, -8.13], [3.078, 9.241, -8.124], [-0.0, 1.546, -7.114], [-0.0, 4.616, -7.114], [-0.001, 7.7, -7.094], [6.156, 10.778, -7.094], [3.078, 1.556, -7.069], [3.078, 4.607, -7.068], [3.078, 10.783, -7.054], [3.078, 7.698, -7.055], [4.626, 1.547, -5.997], [1.531, 1.547, -5.997], [4.626, 4.614, -5.997], [1.531, 4.614, -5.996], [4.626, 10.78, -5.985], [1.53, 7.696, -5.985], [1.53, 10.779, -5.985], [4.626, 7.697, -5.985], [1.535, 0.005, -4.902], [1.534, 3.08, -4.9], [1.535, 6.155, -4.902], [1.535, 9.237, -4.898], [4.621, 0.006, -4.902], [4.623, 3.08, -4.9], [4.621, 6.155, -4.902], [4.621, 9.238, -4.898], [3.079, 9.236, -3.81], [3.079, 0.0, -3.81], [3.079, 3.079, -3.81], [3.079, 6.157, -3.81], [6.157, 9.236, -3.81], [6.157, 0.0, -3.81], [6.157, 3.079, -3.81], [0.0, 6.157, -3.81], [3.079, 10.775, -2.721], [3.079, 1.539, -2.721], [3.079, 4.618, -2.721], [3.079, 7.696, -2.721], [6.157, 10.775, -2.721], [6.157, 1.539, -2.721], [6.157, 4.618, -2.721], [0.0, 7.696, -2.721], [4.618, 7.696, -1.633], [4.618, 10.775, -1.633], [4.618, 1.539, -1.633], [4.618, 4.618, -1.633], [1.539, 7.696, -1.633], [1.539, 10.775, -1.633], [1.539, 1.539, -1.633], [1.539, 4.618, -1.633], [4.618, 9.236, -0.544], [4.618, 0.0, -0.544], [4.618, 3.079, -0.544], [4.618, 6.157, -0.544], [1.539, 9.236, -0.544], [1.539, 0.0, -0.544], [1.539, 3.079, -0.544], [1.539, 6.157, -0.544], [0.0, 6.157, 0.544], [0.0, 9.236, 0.544], [0.0, 0.0, 0.544], [0.0, 3.079, 0.544], [3.079, 6.157, 0.544], [3.079, 9.236, 0.544], [3.079, 0.0, 0.544], [3.079, 3.079, 0.544], [0.0, 7.696, 1.633], [0.0, 10.775, 1.633], [0.0, 1.539, 1.633], [0.0, 4.618, 1.633], [3.079, 7.696, 1.633], [3.079, 10.775, 1.633], [3.079, 1.539, 1.633], [3.079, 4.618, 1.633], [1.539, 4.618, 2.721], [1.539, 7.696, 2.721], [1.539, 10.775, 2.721], [1.539, 1.539, 2.721], [4.618, 4.618, 2.721], [4.618, 7.696, 2.721], [4.618, 10.775, 2.721], [4.618, 1.539, 2.721], [1.539, 6.157, 3.81], [1.539, 9.236, 3.81], [1.539, 0.0, 3.81], [1.539, 3.079, 3.81], [4.618, 6.157, 3.81], [4.618, 9.236, 3.81], [4.618, 0.0, 3.81], [4.618, 3.079, 3.81], [3.079, 3.076, 4.894], [3.079, 6.15, 4.896], [3.079, 9.234, 4.889], [3.079, 0.003, 4.896], [6.157, 3.076, 4.898], [6.157, 6.153, 4.901], [6.158, 9.234, 4.896], [0.0, 0.001, 4.901], [3.079, 10.773, 5.976], [3.079, 7.694, 5.976], [6.158, 10.774, 5.99], [6.158, 7.694, 5.99], [3.079, 1.548, 5.997], [3.078, 4.604, 5.996], [6.158, 4.607, 6.001], [6.158, 1.545, 6.002], [4.609, 10.766, 7.062], [1.549, 10.765, 7.063], [1.549, 7.697, 7.063], [4.61, 7.697, 7.063], [1.543, 1.546, 7.085], [4.615, 1.547, 7.085], [1.543, 4.603, 7.085], [4.615, 4.603, 7.084], [1.552, -0.003, 8.153], [4.606, 6.15, 8.154], [1.552, 6.151, 8.154], [4.606, -0.003, 8.152], [1.553, 9.231, 8.159], [4.606, 9.231, 8.158], [1.539, 3.075, 8.227], [4.619, 3.075, 8.227], [6.158, 6.177, 9.199], [6.157, 12.283, 9.197], [6.158, 9.229, 9.223], [3.079, 12.303, 9.25], [3.079, 6.156, 9.252], [3.08, 9.229, 9.27], [3.08, 3.072, 9.31], [0.001, 3.073, 9.332], [6.158, 10.75, 10.284], [0.001, 7.709, 10.287], [6.158, 4.665, 10.341], [6.158, 1.48, 10.341], [3.079, 10.766, 10.354], [3.08, 7.693, 10.356], [3.079, 4.622, 10.429], [3.079, 1.522, 10.43], [1.511, 10.962, 11.395], [1.512, 7.494, 11.396], [4.647, 10.959, 11.397], [4.647, 7.495, 11.398], [4.686, 5.077, 11.409], [1.474, 1.069, 11.407], [4.685, 1.066, 11.408], [1.473, 5.073, 11.413], [3.085, 3.073, 12.376], [1.804, 9.228, 13.243], [4.355, 9.227, 13.249], [4.29, 5.103, 13.822], [1.886, 1.042, 13.82], [1.886, 5.105, 13.827], [4.286, 1.049, 13.821], [0.008, 3.073, 14.023], [0.003, 11.282, 14.079], [0.007, 7.179, 14.094], [3.084, 11.274, 15.483], [3.086, 7.196, 15.495], [3.085, 3.08, 15.666], [1.254, 9.234, 15.992], [4.911, 9.237, 15.997], [4.93, 5.146, 16.233], [1.237, 5.144, 16.234], [1.235, 1.015, 16.221], [4.931, 1.014, 16.223], [0.004, 11.241, 16.698], [0.004, 7.23, 16.712], [0.003, 3.08, 16.759], [3.083, 5.132, 17.721], [3.08, 9.231, 17.573], [3.082, 1.025, 17.702], [1.84, 7.192, 18.286], [1.84, 11.272, 18.271], [1.832, 3.08, 18.349], [4.327, 7.194, 18.29], [4.328, 11.271, 18.274], [4.337, 3.08, 18.353], [0.006, 5.15, 18.898], [0.007, 9.23, 18.809], [0.006, 1.004, 18.873], [3.084, 9.227, 20.316], [3.084, 1.018, 20.333], [3.084, 5.144, 20.386], [1.25, 7.193, 20.909], [1.255, 11.277, 20.872], [1.254, 3.08, 20.906], [4.915, 7.194, 20.911], [4.91, 11.278, 20.875], [4.911, 3.08, 20.91], [0.004, 9.236, 21.52], [0.004, 1.018, 21.492], [0.002, 5.143, 21.552], [3.081, 7.182, 22.481], [3.081, 11.278, 22.459], [3.08, 3.089, 22.485]]}, "structure_relaxed_in_r2scan": {"lattice_angstrom": [[6.157, 0.0, 0.0], [0.0, 12.314, 0.0], [0.004, -2.074, 38.213]], "species": ["Ga", "Ga", "Ga", "Ga", "Ga", "Ga", "Sc", "Sc", "Sc", "Sc", "Sc", "Sc", "Ga", "Ga", "Ga", "Ga", "Ga", "Ga", "Ni", "Ni", "Si", "Si", "Si", "Si", "Si", "Si", "Si", "Si", "C", "C", "C", "C", "C", "C", "C", "C", "Si", "Si", "Si", "Si", "Si", "Si", "Si", "Si", "C", "C", "C", "C", "C", "C", "C", "C", "Si", "Si", "Si", "Si", "Si", "Si", "Si", "Si", "C", "C", "C", "C", "C", "C", "C", "C", "Si", "Si", "Si", "Si", "Si", "Si", "Si", "Si", "C", "C", "C", "C", "C", "C", "C", "C", "Si", "Si", "Si", "Si", "Si", "Si", "Si", "Si", "C", "C", "C", "C", "C", "C", "C", "C", "Si", "Si", "Si", "Si", "Si", "Si", "Si", "Si", "C", "C", "C", "C", "C", "C", "C", "C", "Si", "Si", "Si", "Si", "Si", "Si", "Si", "Si", "C", "C", "C", "C", "C", "C", "C", "C", "Si", "Si", "Si", "Si", "Si", "Si", "Si", "Si", "C", "C", "C", "C", "C", "C", "C", "C", "Si", "Si", "Si", "Si", "Si", "Si", "Si", "Si", "C", "C", "C", "C", "C", "C", "C", "C", "Si", "Si", "Si", "Si", "Si", "Si", "Si", "Si", "C", "C", "C", "C", "C", "C", "C", "C", "Si", "Si", "Si", "Si", "Si", "Si", "Si", "Si", "Sc", "Ga", "Ga", "Ga", "Ga", "Ga", "Ga", "Sc", "Sc", "Sc", "Sc", "Sc", "Sc", "Ga", "Ga", "Ga", "Ga", "Ga", "Ga", "Ni", "Ni", "Ni", "Ni", "Ni", "Ni", "Ga", "Ga", "Ga", "Ga", "Ga", "Ga", "Sc", "Sc", "Sc", "Sc", "Sc", "Sc", "Ga", "Ga", "Ga", "Ga", "Ga", "Ga", "Ni", "Ni", "Ni", "Ni", "Ni", "Ni"], "cartesian_positions_angstrom": [[1.839, 3.096, -15.191], [4.318, 3.096, -15.191], [4.308, 11.268, -15.059], [1.849, 11.268, -15.058], [1.851, 7.24, -15.029], [4.306, 7.241, -15.03], [-0.0, 0.99, -14.631], [-0.0, 5.204, -14.621], [6.157, 9.252, -14.452], [3.078, 1.086, -12.98], [3.078, 5.103, -12.962], [3.078, 9.261, -12.808], [1.228, 3.093, -12.7], [4.928, 3.093, -12.7], [4.97, 11.336, -12.561], [1.186, 11.336, -12.561], [1.183, 7.175, -12.552], [4.973, 7.174, -12.553], [-0.0, 1.172, -12.007], [-0.0, 5.012, -11.997], [4.492, 4.655, -10.384], [4.498, 1.503, -10.39], [1.658, 1.503, -10.39], [1.665, 4.655, -10.384], [1.876, 10.762, -10.282], [4.281, 10.762, -10.282], [1.878, 7.708, -10.276], [4.279, 7.708, -10.276], [4.589, 3.078, -9.306], [1.568, 3.078, -9.306], [1.566, 6.163, -9.234], [4.59, 12.307, -9.24], [1.567, 12.307, -9.24], [4.591, 6.163, -9.234], [4.634, 9.236, -9.248], [1.523, 9.236, -9.248], [6.157, 3.078, -8.242], [6.157, 6.167, -8.198], [6.157, 12.303, -8.202], [6.157, 9.236, -8.178], [3.078, 3.078, -8.185], [3.078, 0.01, -8.125], [3.079, 6.146, -8.121], [3.079, 9.237, -8.132], [-0.0, 1.542, -7.114], [0.0, 4.613, -7.112], [-0.0, 7.698, -7.084], [6.157, 10.774, -7.084], [3.078, 1.553, -7.065], [3.078, 4.603, -7.063], [3.079, 10.775, -7.052], [3.078, 7.698, -7.052], [4.627, 1.545, -5.999], [1.53, 1.545, -5.999], [4.627, 4.611, -5.998], [1.53, 4.611, -5.998], [4.626, 10.775, -5.983], [1.531, 7.697, -5.983], [1.531, 10.775, -5.983], [4.626, 7.696, -5.983], [1.536, 0.004, -4.899], [1.533, 3.078, -4.898], [1.536, 6.153, -4.899], [1.536, 9.236, -4.892], [4.621, 0.004, -4.899], [4.624, 3.078, -4.898], [4.621, 6.153, -4.899], [4.622, 9.236, -4.892], [3.079, 9.236, -3.81], [3.079, 0.0, -3.81], [3.079, 3.079, -3.81], [3.079, 6.157, -3.81], [6.157, 9.236, -3.81], [6.157, 0.0, -3.81], [6.157, 3.079, -3.81], [0.0, 6.157, -3.81], [3.079, 10.775, -2.721], [3.079, 1.539, -2.721], [3.079, 4.618, -2.721], [3.079, 7.696, -2.721], [6.157, 10.775, -2.721], [6.157, 1.539, -2.721], [6.157, 4.618, -2.721], [0.0, 7.696, -2.721], [4.618, 7.696, -1.633], [4.618, 10.775, -1.633], [4.618, 1.539, -1.633], [4.618, 4.618, -1.633], [1.539, 7.696, -1.633], [1.539, 10.775, -1.633], [1.539, 1.539, -1.633], [1.539, 4.618, -1.633], [4.618, 9.236, -0.544], [4.618, 0.0, -0.544], [4.618, 3.079, -0.544], [4.618, 6.157, -0.544], [1.539, 9.236, -0.544], [1.539, 0.0, -0.544], [1.539, 3.079, -0.544], [1.539, 6.157, -0.544], [0.0, 6.157, 0.544], [0.0, 9.236, 0.544], [0.0, 0.0, 0.544], [0.0, 3.079, 0.544], [3.079, 6.157, 0.544], [3.079, 9.236, 0.544], [3.079, 0.0, 0.544], [3.079, 3.079, 0.544], [0.0, 7.696, 1.633], [0.0, 10.775, 1.633], [0.0, 1.539, 1.633], [0.0, 4.618, 1.633], [3.079, 7.696, 1.633], [3.079, 10.775, 1.633], [3.079, 1.539, 1.633], [3.079, 4.618, 1.633], [1.539, 4.618, 2.721], [1.539, 7.696, 2.721], [1.539, 10.775, 2.721], [1.539, 1.539, 2.721], [4.618, 4.618, 2.721], [4.618, 7.696, 2.721], [4.618, 10.775, 2.721], [4.618, 1.539, 2.721], [1.539, 6.157, 3.81], [1.539, 9.236, 3.81], [1.539, 0.0, 3.81], [1.539, 3.079, 3.81], [4.618, 6.157, 3.81], [4.618, 9.236, 3.81], [4.618, 0.0, 3.81], [4.618, 3.079, 3.81], [3.079, 3.078, 4.895], [3.079, 6.151, 4.897], [3.079, 9.236, 4.887], [3.079, 0.006, 4.897], [6.157, 3.078, 4.897], [6.157, 6.152, 4.9], [6.157, 9.235, 4.892], [0.0, 0.005, 4.9], [3.079, 10.776, 5.973], [3.079, 7.695, 5.972], [6.157, 10.776, 5.984], [6.157, 7.694, 5.984], [3.079, 1.552, 5.999], [3.079, 4.604, 5.998], [6.157, 4.606, 6.002], [6.157, 1.55, 6.003], [4.611, 10.769, 7.058], [1.547, 10.77, 7.058], [1.547, 7.7, 7.058], [4.61, 7.7, 7.059], [1.542, 1.552, 7.091], [4.616, 1.552, 7.092], [1.542, 4.604, 7.09], [4.616, 4.604, 7.091], [1.549, -0.0, 8.147], [4.609, 6.155, 8.148], [1.549, 6.155, 8.148], [4.609, -0.0, 8.148], [1.55, 9.235, 8.145], [4.608, 9.235, 8.146], [1.537, 3.079, 8.234], [4.621, 3.078, 8.235], [6.158, 6.182, 9.202], [6.158, 12.288, 9.203], [6.158, 9.234, 9.212], [3.079, 12.302, 9.242], [3.079, 6.168, 9.242], [3.079, 9.235, 9.254], [3.079, 3.079, 9.322], [0.001, 3.078, 9.356], [6.158, 10.745, 10.272], [0.001, 7.723, 10.269], [6.158, 4.678, 10.369], [6.158, 1.478, 10.368], [3.079, 10.766, 10.333], [3.079, 7.703, 10.333], [3.079, 4.653, 10.423], [3.079, 1.504, 10.422], [1.51, 10.941, 11.39], [1.508, 7.528, 11.389], [4.649, 10.94, 11.389], [4.65, 7.529, 11.388], [4.675, 5.11, 11.438], [1.484, 1.049, 11.436], [4.674, 1.048, 11.436], [1.483, 5.109, 11.438], [3.08, 3.082, 12.36], [1.792, 9.231, 13.252], [4.369, 9.231, 13.252], [4.3, 5.071, 13.848], [1.864, 1.094, 13.837], [1.864, 5.072, 13.849], [4.301, 1.095, 13.837], [0.004, 3.084, 14.224], [0.003, 11.303, 14.082], [0.003, 7.17, 14.094], [3.081, 11.296, 15.57], [3.081, 7.185, 15.57], [3.082, 3.083, 15.651], [1.25, 9.24, 16.007], [4.913, 9.241, 16.007], [4.922, 5.137, 16.283], [1.241, 5.137, 16.283], [1.237, 1.028, 16.256], [4.926, 1.027, 16.256], [0.003, 11.24, 16.691], [0.003, 7.237, 16.718], [0.003, 3.083, 16.811], [3.082, 5.162, 17.757], [3.081, 9.226, 17.577], [3.082, 1.007, 17.713], [1.834, 7.203, 18.339], [1.836, 11.266, 18.309], [1.838, 3.083, 18.38], [4.329, 7.203, 18.339], [4.328, 11.266, 18.308], [4.325, 3.083, 18.38], [0.003, 5.152, 18.971], [0.004, 9.24, 18.88], [0.003, 1.003, 18.927], [3.082, 9.22, 20.353], [3.082, 1.021, 20.322], [3.082, 5.146, 20.424], [1.252, 7.198, 20.976], [1.261, 11.27, 20.89], [1.258, 3.082, 20.927], [4.912, 7.198, 20.976], [4.903, 11.27, 20.89], [4.906, 3.082, 20.927], [0.004, 9.242, 21.585], [0.004, 1.012, 21.512], [0.003, 5.145, 21.61], [3.082, 7.18, 22.562], [3.082, 11.265, 22.512], [3.082, 3.092, 22.542]]}}], "notes_on_the_results": {"notes": ["at electron barriers under 0.02 eV the Fermi level is inside r²SCAN's own conduction band, whose electrons may hold the barrier up", "the search could add or remove atoms at the chemical potentials given, as if from a reservoir, and the interface energy includes what that gained; had the two crystals been their only source, with pure elements left over, the same cells would give 2.74 J/m², or less if those elements reacted in turn"]}, "run_times": ["structure search with the learned potential PET-MAD, 2 runs (212 to 237 atoms): 1,187 to 1,233 s each on 16 vCPUs (AMD EPYC).", "r²SCAN relaxation in our DFT code (237 atoms): 241 s on 16 vCPUs (AMD EPYC).", "r²SCAN single point in our DFT code (237 atoms): 835 s on 16 vCPUs (AMD EPYC)."]}